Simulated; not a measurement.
{"formula": "Cu4CrS4", "space_group": "I-42m", "property": "orbital make-up of the electronic states", "method": {"name": "r²SCAN, with Löwdin's projections of the states", "program": "our DFT code", "known_error": "In our tests on 61 crystals, our DFT code and VASP agreed within 0.05 eV on a centre and 1 point on a share nine times in ten, but another choice of orbitals often changes a share by 10 to 60% of itself, and typically moves a centre by 0.1 eV, or by 0.3 for an early metal's d and 0.7 for a metal's p."}, "notes": ["Our DFT code projects the states on free atoms' orbitals, made orthogonal by Löwdin's method, and our own script averages over energy, so counts and shares are approximate.", "A shell's centre is the mean energy of the middle 80% of its filled states, over all its element's atoms, and its marks are the means around their 10% and 90% points. Its count includes its share of the bonds, so a formally empty shell has one too.", "Energies are from the Fermi level, and states are counted down to −12 eV, or −17 for Cr 3d and S 3p. A shell may have gaps between its marks, so its centre is a mean and needn't be a level. Weight in a distant band can pull a mark far out, and the centre too.", "Densities of states are of both spins, and are converged to about 5%, except beside narrow peaks and in dips. Those at the Fermi level are averaged over about 0.1 eV, so beside a steep edge they take in its tail.", "The rest of the states lies in shells that aren't named, such as most elements' outer s, or in no orbital, as between the atoms. Most metals' empty p shells aren't projected on, so their neighbours' counts and shares take in part of that weight.", "The remaining notes are on the crystal's structure and ground state.", "r²SCAN can give a metal moments that are too large, or that the real one lacks, and can choose the wrong order."], "structure": {"cell": {"a": 5.398, "c": 10.4}, "sites": [["Cu", "4c", 0, 0.5, 0], ["Cu", "4e", 0, 0, 0.2633], ["Cr", "2a", 0, 0, 0], ["S", "8i", 0.2391, 0.2391, 0.1254]], "relaxed_in": "r²SCAN", "starting_structure": "a calculated one from the Alexandria database"}, "values": {"filled_shells": {"Cu 3d": {"electrons_per_atom": 9.7, "centre_eV": -2.65, "lower_mark_eV": -4.6, "upper_mark_eV": -1.4}, "Cr 3d": {"electrons_per_atom": 5.0, "centre_eV": -2.87, "lower_mark_eV": -6.6, "upper_mark_eV": -0.5}, "S 3p": {"electrons_per_atom": 4.8, "centre_eV": -4.61, "lower_mark_eV": -6.4, "upper_mark_eV": -1.1}}, "states_at_the_fermi_level_per_eV_per_atom": 0.24, "mean_states_per_eV_per_atom_in_ranges_from_the_fermi_level": {"−1.5 to 0 eV": 0.65, "−0.3 to 0 eV": 0.22, "0 to 0.3 eV": 0.25, "0 to 1.5 eV": 0.27}, "shares_at_the_fermi_level_percent": {"Cr 3d": 39, "S 3p": 33, "Cu 3d": 18, "the rest": 10}, "states_at_the_fermi_level_per_eV_per_atom_of_its_element": {"Cu 3d": 0.099, "Cr 3d": 0.85, "S 3p": 0.18}}, "ground_state": {"method": "r²SCAN", "program": "our DFT code", "energy_above_hull_meV_per_atom": 73, "magnetic_order": "ferromagnetic"}, "notes_on_the_results": {"notes": ["Within 1.5 eV of the Fermi level the density of states, per eV and atom and averaged over about 0.1 eV, is highest (1.13) at the lower end of that range. Within 1.5 eV of the Fermi level it is lowest (0.058) at +1.15 eV."]}, "run_times": {"this_property": ["Our DFT code, r²SCAN single point with density of states (9 atoms, 8×8×8 k-mesh, 14×14×14 k-mesh for the density of states, spin-polarised): 67 s on 16 vCPUs (AMD EPYC)."]}}